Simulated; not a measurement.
{"formula": "Ni3Pt", "space_group": "Pm-3m", "property": "magnetic ground state among collinear orders", "method": {"name": "r²SCAN", "program": "dft", "known_error": "On metals of V to Ni other than oxides and halides in our tests, it told rightly whether a magnet has a net moment or is an antiferromagnet in 82 of 96, made strong magnets' net moments 14% too large on average, and gave moments to 13 of 22 that have no magnetic order."}, "notes": ["The moments are spins alone, and a site's is that within a sphere whose radius is about 0.4 of its atom's shortest bond.", "The values with spin–orbit coupling rest on a further run, with no atom moved and the spins started along c. All the others leave it out.", "Moments that are too large can reverse the polarisation's sign, as they do in iron.", "In our tests r²SCAN made most magnetic metals' net moments too large, a few by over half. A weak moment can be several times too large, and even a large one may not be real."], "caution": "Some of these results are doubtful; see the notes after them.", "structure": {"cell": {"a": 3.623}, "sites": [["Ni", "3c", 0, 0.5, 0.5], ["Pt", "1a", 0, 0, 0]], "relaxed_in": "r²SCAN", "starting_structure": "a calculated one from the Materials Project"}, "values": {"magnetic_order": "ferromagnetic", "kind_of_order_is_decided_in_this_method": true, "net_moment_μB_per_formula_unit": 2.85, "magnetisation_T": 0.7, "site_moments_μB": {"Ni": 0.9, "Pt": 0.36}, "spin_polarisation_at_fermi_level_percent": -76, "with_spin_orbit": {"sizes_of_spin_moments_μB": {"Ni": 0.89, "Pt": 0.36}, "net_spin_moment_μB_per_formula_unit": 2.82}, "without_it_on_the_same_k_points": {"sizes_of_spin_moments_μB": {"Ni": 0.91, "Pt": 0.36}, "net_spin_moment_μB_per_formula_unit": 2.87}, "list_of_orders": [{"order": "parallel spins", "energy_meV_per_magnetic_atom": 0}, {"order": "spins opposed in 1/4 of the Ni–Ni pairs at 2.56 Å and half at 3.62 Å (0.2 μB on Pt)", "energy_meV_per_magnetic_atom": 58}, {"order": "spins opposed in half of the Ni–Ni pairs at 2.56 Å and all at 3.62 Å (0.6 μB on Ni and 0.1 μB on Pt)", "energy_meV_per_magnetic_atom": 84}, {"order": "spins opposed in none of the Ni–Ni pairs at 2.56 Å and 1/3 at 3.62 Å (0.8 μB on only 2/3 of the Ni and no moment on Pt)", "energy_meV_per_magnetic_atom": 89}, {"order": "spins opposed in all of the Ni–Ni pairs at 2.56 Å and 1/3 at 3.62 Å (0.8 μB on only 2/3 of the Ni and no moment on Pt)", "energy_meV_per_magnetic_atom": 90}]}, "measured": ["Measured: saturation moment per atom 0.415 μB (Cu3Au type, 0 K, ordered state).", "Measured: saturation moment per atom 0.38 μB (Cu3Au type (L1_2), ordered, annealed, ordered; extrapolated to 0 K)."], "ground_state": {"method": "r²SCAN", "program": "dft", "energy_above_hull_meV_per_atom": 0}, "notes_on_the_results": {"notes": ["By their coarse meshes of k-points, the list's energies can be several meV off.", "The polarisation is averaged over about 0.1 eV, and is negative since it favours the minority spin.", "This is the lowest state found from 11 collinear starts. The list's distances and energies, per Ni, are from rougher runs with fewer k-points, on the structure relaxed from parallel spins. With the two compared states relaxed and with the full k-points, the best other state of short period lies 82 meV per Ni higher. An order that turns over less often, as with two layers up and two down, lies closer to parallel spins, at +58 meV per Ni in the rougher runs, but isn't counted as the best other state. The list leaves out further states, from +103 up."]}}